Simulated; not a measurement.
{"formula": "Sm6NiBr10", "space_group": "P-1", "property": "band gap", "method": {"name": "HSE06, without phonons or spin–orbit coupling", "program": "our DFT code", "known_error": "In our tests on eight compounds of Cr, Fe, Co or Ni without moments, HSE06's gap was always wider than the measured one, by 0.5 to 2.3 eV, about as much as it lay above plain r²SCAN's."}, "notes": ["Real 4f levels can lie within the gap, and absorb light below it.", "Coordinates of k are in the reciprocal axes of the conventional cell.", "The remaining notes are on the crystal's structure and ground state.", "Sm is calculated as trivalent, with its 4f electrons held in the core, so their moment and levels are left out. Its PAW file is pslibrary's, regenerated with an added f projector that was set by agreement with VASP.", "Sm's empty 4f level may really lie below the conduction band, and narrow the gap. Sm is really divalent in salts such as its diiodide, but is held trivalent here. So this crystal may really lie above a mixture that holds Sm²⁺."], "structure": {"cell": {"a": 7.335, "b": 9.15, "c": 9.173, "alpha": 109.26, "beta": 106.62, "gamma": 97.37}, "sites": [["Sm", "2i", 0.0219, 0.9017, 0.6957], ["Sm", "2i", 0.1228, 0.7497, 0.041], ["Sm", "2i", 0.3694, 0.1838, 0.1421], ["Ni", "1a", 0, 0, 0], ["Br", "2i", 0.0896, 0.8206, 0.3683], ["Br", "2i", 0.196, 0.6354, 0.7272], ["Br", "2i", 0.2695, 0.4632, 0.0833], ["Br", "2i", 0.3772, 0.278, 0.4732], ["Br", "2i", 0.4477, 0.0865, 0.8184]], "relaxed_in": "r²SCAN+rVV10", "starting_structure": "a guess, made by putting other elements into another crystal's structure, and relaxing or resizing it with learned potentials"}, "values": {"band_gap_eV": 0.62, "gap_type": "indirect", "valence_top_at": "zone-boundary point k = (0.5, 0, 0)", "conduction_bottom_at": "zone-boundary point k = (0.5, 0, −0.5)", "least_direct_gap_eV": 0.7, "least_direct_gap_at": "zone-boundary point k = (0.5, 0, −0.5)"}, "ground_state": {"method": "r²SCAN+rVV10", "program": "our DFT code", "energy_above_hull_meV_per_atom": 0, "band_gap_eV": 0.37, "magnetic_order_without_4f_moments": "none"}, "run_times": {"this_property": ["Our DFT code, HSE06 single point with band energies (17 atoms, 3×3×3 k-mesh, bands at 8 k-points): 6.5 min on 32 vCPUs (Intel Xeon).", "Our DFT code, HSE06 single point (17 atoms, 3×3×3 k-mesh): 2.7 min on 32 vCPUs (Intel Xeon).", "Together these used 4.9 vCPU-hours."]}}